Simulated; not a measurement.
{"material": "amorphous Fe₅₆Co₂₀Zr₁₃B₁₁", "nominal_atomic_percent": {"B": 11.0, "Co": 20.0, "Fe": 56.0, "Zr": 13.0}, "how_its_cells_were_made": "The learned potential PET-OMat-S 1.0 cooled 4 melts of about 100 atoms (starting temperature 3000 to 3500 K) at 84 to 96 K/ps, with its pressure corrected to DFT's, to 45% of their starting temperature, and then to 300 K in a few ps. VASP, in r²SCAN at one k-point, with collinear spin from a ferromagnetic start, then relaxed each glass's atoms and volume at 0 K. So fast a quench leaves more disorder than a real glass has, and the composition may really crystallise or unmix.", "cell": "Number 3 of 4. One cell's values scatter about the glass's.", "atoms_in_the_cell": {"B": 11, "Co": 19, "Fe": 55, "Zr": 13}, "structure": {"method": "A learned potential's quench, relaxed in r²SCAN by VASP.", "cubic_cell_side_angstrom": 10.681, "positions_angstrom": {"B": [[7.35, 7.27, 6.59], [10.04, 4.92, 6.43], [0.96, 6.41, 9.42], [4.6, 5.17, 5.43], [6.41, 9.36, 1.43], [0.72, 6.31, 6.5], [4.99, 2.12, 5.33], [0.12, 8.24, 6.23], [1.18, 1.88, 1.45], [2.78, 8.98, 8.58], [9.94, 1.17, 5.98]], "Co": [[3.51, 3.45, 5.52], [7.76, 10.66, 0.47], [2.72, 0.59, 1.87], [3.77, 1.38, 3.95], [6.42, 8.64, 5.26], [9.99, 9.56, 1.14], [2.67, 5.11, 1.78], [3.51, 8.64, 6.57], [5.62, 9.92, 10.22], [3.21, 9.71, 10.36], [0.71, 3.82, 1.43], [8.33, 2.33, 9.97], [10.39, 10.1, 5.11], [1.88, 4.62, 10.28], [5.44, 0.08, 5.85], [10.07, 4.91, 9.89], [1.62, 7.36, 4.99], [5.16, 10.01, 3.69], [9.61, 9.5, 7.55]], "Fe": [[3.42, 1.21, 6.51], [4.52, 7.67, 8.64], [9.89, 4.11, 4.35], [4.88, 4.68, 7.59], [2.28, 7.37, 2.75], [1.14, 0.29, 0.1], [10.58, 8.36, 3.36], [4.19, 7.65, 4.43], [8.04, 5.46, 5.84], [6.15, 1.59, 10.06], [0.67, 8.76, 9.68], [0.82, 4.94, 7.97], [7.91, 6.08, 10.42], [4.55, 6.46, 2.19], [2.44, 3.2, 7.62], [7.6, 1.96, 2.01], [1.57, 9.18, 1.54], [6.65, 6.47, 8.44], [4.25, 3.59, 9.66], [9.78, 1.35, 1.21], [6.19, 3.6, 0.78], [4.15, 8.92, 1.89], [8.91, 4.01, 8.04], [5.96, 7.67, 0.25], [8.4, 2.82, 5.87], [3.07, 5.66, 8.71], [1.63, 7.6, 7.77], [8.07, 0.21, 5.86], [0.06, 2.89, 6.78], [4.41, 10.19, 8.03], [6.67, 1.63, 4.33], [1.24, 1.61, 5.18], [6.78, 4.13, 9.17], [9.42, 1.78, 3.91], [7.58, 3.91, 3.67], [5.37, 6.84, 6.46], [1.3, 4.48, 5.44], [8.58, 6.35, 3.34], [9.66, 10.66, 9.65], [8.16, 7.95, 1.53], [9.0, 1.42, 7.87], [0.65, 5.56, 3.16], [5.09, 5.57, 10.45], [6.18, 3.91, 5.71], [3.1, 2.85, 1.11], [6.28, 7.99, 2.98], [3.06, 5.46, 4.03], [6.76, 5.72, 1.84], [6.2, 6.01, 4.29], [1.92, 3.01, 3.34], [2.98, 6.01, 6.42], [0.49, 0.39, 2.9], [10.07, 6.48, 5.06], [8.4, 8.56, 10.02], [8.72, 8.38, 5.5]], "Zr": [[6.21, 1.95, 7.49], [5.25, 0.89, 1.67], [8.96, 4.1, 1.4], [6.98, 9.34, 7.92], [4.91, 3.7, 3.15], [10.58, 6.86, 0.89], [1.15, 10.67, 7.51], [9.45, 6.9, 8.03], [0.34, 2.55, 9.61], [3.4, 1.3, 9.53], [2.43, 9.82, 4.4], [2.87, 7.27, 0.05], [8.13, 10.13, 3.2]]}}, "density": {"method": "The volume that VASP's r²SCAN gave after the learned potential's quench.", "known_error": "Against 31 measured amorphous metals it was 3% high on average, and its root-mean-square error in a change was 9%.", "g_per_cm3": 7.49}}